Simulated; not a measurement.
{"formula": "K2NpHfO6", "space_group": "Fm-3m", "property": "orbital make-up of the electronic states", "method": {"name": "r²SCAN+U (U = 1 eV on Np), with Löwdin's projections of the states", "program": "dft", "known_error": "We haven't tested it with a U on an f shell, and without a U another choice of orbitals often changes a share by 10 to 60% of itself, and typically moves a centre by 0.1 eV, or by 0.3 for an early metal's d and 0.7 for a metal's p."}, "notes": ["The DFT code projects the states on free atoms' orbitals, made orthogonal by Löwdin's method, and our own script averages over energy, so counts and shares are approximate.", "A shell's centre is the mean energy of the middle 80% of its filled states, over all its element's atoms, and its marks are the means around their 10% and 90% points. Its count includes its share of the bonds, so a formally empty shell has one too.", "What a shell has below the lowest energy that is counted, as in the 2s bands of N, O and F, is left out, so its count can be short.", "Energies are from the valence-band top, and states are counted down to −12 eV, or −17 for K 3p. A shell may have gaps between its marks, so its centre is a mean and needn't be a level. Weight in a distant band can pull a mark far out, and the centre too.", "The U lowers the filled states of the shell that it acts on and raises the empty ones, so these figures depend on its size.", "In reality the 5f states of Np are much changed by spin–orbit coupling and by correlation, which are left out, so their figures are only a rough guide.", "The shares of the highest filled and the lowest empty state are means over any states that are degenerate with them. Those within 0.3 eV can differ, since a flatter band nearby can outweigh that state.", "The rest of the states lies in shells that aren't named, such as most elements' outer s, or in no orbital, as between the atoms. Most metals' empty p shells aren't projected on, so their neighbours' counts and shares take in part of that weight.", "The d shell of Np is wide enough to take in part of the neighbours' states, so its weight in the filled states can be too high.", "These states are calculated without spin–orbit coupling, which would split Hf 5d.", "The remaining notes are on the crystal's structure and ground state.", "The ground state's moments on neptunium are the spins alone, without the orbital moments that spin–orbit coupling brings. The real moments on neptunium, and their order, may be quite different, or they may vanish.", "With spin–orbit coupling a gap in r²SCAN+U is usually too narrow, so it needn't be nearer the real one than the gap without.", "r²SCAN+U can choose the wrong magnetic order, or give one to a crystal that really has none."], "caution": "The crystal's structure or ground state is in some doubt; see the notes after the results.", "values": {"filled_shells": {"K 3p": {"electrons_per_atom": 6.0, "centre_eV": -11.32, "lower_mark_eV": -11.4, "upper_mark_eV": -11.2}, "Np 6d": {"electrons_per_atom": 1.7, "centre_eV": -2.89, "lower_mark_eV": -4.8, "upper_mark_eV": -1.8}, "Np 5f": {"electrons_per_atom": 3.5, "centre_eV": -1.35, "lower_mark_eV": -2.7, "upper_mark_eV": -0.3}, "Hf 5d": {"electrons_per_atom": 1.7, "centre_eV": -2.78, "lower_mark_eV": -4.0, "upper_mark_eV": -1.4}, "O 2p": {"electrons_per_atom": 4.8, "centre_eV": -1.81, "lower_mark_eV": -3.6, "upper_mark_eV": -0.3}}, "shares_within_0.3_eV_of_the_valence_band_top_percent": {"O 2p": 78, "Np 5f": 18, "the rest": 4}, "shares_within_0.3_eV_of_the_conduction_band_bottom_percent": {"Np 5f": 85, "O 2p": 10, "Hf 5d": 4, "the rest": 1}, "shares_of_the_highest_filled_state_percent": {"O 2p": 99, "the rest": 1}, "shares_of_the_lowest_empty_state_percent": {"Np 5f": 86, "Hf 5d": 8, "O 2p": 6, "the rest": 1}}, "structure": {"cell": {"a": 8.31}, "sites": [["K", "8c", 0.25, 0.25, 0.25], ["Np", "4a", 0, 0, 0], ["Hf", "4b", 0.5, 0.5, 0.5], ["O", "24e", 0.2492, 0, 0]], "relaxed_in": "r²SCAN+U (U = 1 eV on Np)", "starting_structure": "a calculated one from the Alexandria database"}, "ground_state": {"method": "r²SCAN+U", "program": "dft", "energy_above_hull_meV_per_atom": 7, "magnetic_order": "antiferromagnetic"}, "notes_on_the_results": {"notes": ["The highest energy at which K 3p holds most of the states is −11.22 eV, and the next band begins 1.10 eV above that.", "The remaining notes are on the crystal's structure and ground state.", "The electrons with a U may settle in several states, and this is the lowest that a search found in this cell."]}, "run_times": {"this_property": ["r²SCAN+U single point with density of states (20 atoms, 5×5×5 k-mesh, 11×11×11 k-mesh for the density of states, spin-polarised): 2.1 min on 16 vCPUs (Intel Xeon)."]}}